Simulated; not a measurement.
{"formula": "Pd4Se", "space_group": "P-42_1c", "property": "electric field gradients and quadrupole couplings", "method": {"name": "r²SCAN", "program": "dft", "known_error": "In our tests on 74 crystals, 83 quadrupole couplings of various elements lay typically 10% from the measured ones, and within 25% four times in five, though small ones can be far off."}, "notes": ["The gradients are for atoms at rest. Vzz is the tensor's principal value of largest size."], "structure": {"cell": {"a": 5.273, "c": 5.689}, "sites": [["Pd", "8e", 0.1296, 0.2681, 0.3441], ["Se", "2a", 0, 0, 0]], "relaxed_in": "r²SCAN", "starting_structure": "a calculated one from the Materials Project"}, "values": {"sites": {"Pd": {"Vzz_1e21_V_per_m2": null}, "Se": {"Vzz_1e21_V_per_m2": 2.36, "asymmetry": 0.0, "Vzz_axis": "along c"}}}, "ground_state": {"method": "r²SCAN", "program": "dft", "energy_above_hull_meV_per_atom": 0, "magnetic_order": "none"}, "notes_on_the_results": {"notes": ["In 10²¹ V/m², Vzz comes out as +6.01 (asymmetry 0.23) at Pd. That isn't given as a value, since it's what is left of large parts that cancel, on which our codes have disagreed.", "By Löwdin's projections, Se's p orbital along the axis of Vzz holds 1.37 electrons, and the two across it 1.40 each on average. These counts move charge from anions to cations, so they compare only between sites with like neighbours, and to about 0.03 electron. So small an imbalance says little about the gradient."]}, "run_times": {"this_property": ["r²SCAN single point with electric field gradients (10 atoms, 2,420 k-points): 25 s on 16 vCPUs (AMD EPYC).", "r²SCAN single point with electric field gradients (10 atoms, 1,152 k-points): 46 s on 4 vCPUs (Intel Xeon).", "r²SCAN single point (10 atoms, 588 k-points): 41 s on 4 vCPUs (Intel Xeon).", "Together these used 12 vCPU-minutes."]}}